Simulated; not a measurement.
{"formula": "Nb12In3Sn", "space_group": "Pmmm", "property": "relaxed structure and formation energy", "method": {"name": "r²SCAN", "program": "dft", "known_error": "On alloys and other crystals with few anions or none in our tests, it missed measured formation enthalpies by 0.05 eV per atom and volumes by 1.5% on average. Its competing phases and elements may have used any of our builds. Put on one zero, their energies agreed within 0.13 meV per atom in nine of ten, but about one magnetic run in fifty ended in another state."}, "notes": ["A learned potential took the relaxation's first steps, and DFT finished it. No distortion of lower symmetry was looked for, except any that an order of spins or orbitals brings, so the crystal may be unstable against one.", "The values with spin–orbit coupling rest on a further run, with no atom moved and the spins started along c. All the others leave it out.", "The hull is built from a list of measured and predicted phases of these elements, in the same method. Most of those were relaxed by a learned potential and then loosely by DFT, which in a few left the potential's cell as it was.", "In our tests the cohesive energies of 22 transition metals missed by 0.4 eV per atom on average, and a compound carries its elements' errors in proportion.", "The states at the Fermi level are averaged over about 0.1 eV.", "A label such as Nb1 counts that element's sites, in the structure's order.", "The formation energy is relative to bcc Nb, tetragonal In and grey Sn.", "Our list of phases has no other structure of this formula, so none was compared.", "r²SCAN puts grey tin, the reference for Sn, about 0.1 eV per atom too far below white tin, the metal (against the real difference in Mehl et al., arXiv:2010.07168). So a metal's formation energy can be about 0.1 eV too high for each Sn atom, as our fit to measured intermetallics also finds, with a wide scatter. That changes its energy above the hull only where elemental Sn is a competing phase."], "caution": "Some of these results are doubtful; see the notes after them.", "structure": {"cell": {"a": 5.307, "b": 5.309, "c": 10.61}, "sites": [["Nb", "2m", 0, 0.2507, 0], ["Nb", "2n", 0, 0.2513, 0.5], ["Nb", "2s", 0.5, 0, 0.1236], ["Nb", "2s", 0.5, 0, 0.3745], ["Nb", "4x", 0.2503, 0.5, 0.2506], ["In", "1f", 0.5, 0.5, 0], ["In", "2q", 0, 0, 0.2504], ["Sn", "1h", 0.5, 0.5, 0.5]], "relaxed_in": "r²SCAN", "before_relaxation": {"source": "a calculated one from the Alexandria database", "space_group": "Pmmm", "cell": {"a": 5.34, "b": 5.345, "c": 10.619}, "sites": [["Nb", "2m", 0, 0.2521, 0], ["Nb", "2n", 0, 0.2524, 0.5], ["Nb", "2s", 0.5, 0, 0.1237], ["Nb", "2s", 0.5, 0, 0.375], ["Nb", "4x", 0.249, 0.5, 0.2506], ["In", "1f", 0.5, 0.5, 0], ["In", "2q", 0, 0, 0.2503], ["Sn", "1h", 0.5, 0.5, 0.5]]}}, "values": {"formation_energy_eV_per_atom": -0.093, "energy_above_hull_meV_per_atom": 27, "cohesive_energy_eV_per_atom": 5.57, "band_gap_eV": 0.0, "states_at_fermi_level_per_eV_per_atom": 1.49, "unenhanced_sommerfeld_coefficient_mJ_per_K2_per_mol_of_atoms": 3.52, "density_g_per_cm3": 8.77, "volume_Å3_per_atom": 18.69, "magnetic_order": "ferromagnetic", "kind_of_order_is_decided_in_this_method": false, "net_moment_μB_per_formula_unit": 2.1, "formation_energy_with_spin_orbit_eV_per_atom": -0.096, "band_gap_with_spin_orbit_eV": 0.0, "dimensions_of_bonding": 3, "is_polar": false, "nearest_neighbours_Å": {"Nb–Nb": 2.62, "Nb–In": 2.96, "Nb–Sn": 2.96}, "neighbours": {"Nb1 and Nb3": "10 Nb (2 at 2.62 to 2.66 and 8 at 3.25 to 3.26 Å) and 4 In at 2.96 to 2.98 Å", "Nb2 and Nb4": "10 Nb (2 at 2.64 to 2.67 and 8 at 3.24 to 3.26 Å), 2 Sn at 2.96 to 2.97 Å and 2 In at 2.96 to 2.97 Å", "Nb5": "10 Nb (2 at 2.65 to 2.66 and 8 at 3.24 to 3.26 Å), 1 Sn at 2.96 Å and 3 In at 2.97 Å", "In1 and In2": "12 Nb at 2.96 to 2.98 Å [icosahedron]", "Sn": "12 Nb (8 at 2.96 and 4 at 2.97 Å) [icosahedron]"}, "lowest_mixture_of_other_formulas": [{"formula": "Nb3In", "space_group": "P4/mmm", "share_of_atoms": 0.75, "formation_energy_eV_per_atom": -0.085, "structure_is_from": "Alexandria"}, {"formula": "Nb3Sn", "space_group": "Pm-3n", "share_of_atoms": 0.25, "formation_energy_eV_per_atom": -0.226, "structure_is_from": "the Materials Project"}], "energy_above_that_mixture_meV_per_atom": 27}, "notes_on_the_results": {"notes": ["The relaxed crystal is itself among the listed phases, one from Alexandria.", "The magnetic order is undecided, since the lowest states are too close to rank with confidence. DFT often gives a metal weak moments that the real one lacks, so this one's may not be real.", "Its states at the Fermi level have no value with spin–orbit coupling, since the ground state and the further runs with it and without it don't all have the same net moment, which may or may not be the coupling's doing.", "The moments vanish in a run with spin–orbit coupling, so the magnetic order that is given may exist only without it."]}, "run_times": {"relaxation_and_ground_state": ["The learned potential PET-MAD, first guess at the structure, which DFT may not use (16 atoms): 10 s on 4 vCPUs (Intel Xeon).", "r²SCAN single point, 2 runs (16 atoms): 13 s (144 k-points, light settings) and 22 s (36 k-points, spin-polarised) on 4 vCPUs (AMD EPYC).", "r²SCAN single point, 12 runs (16 atoms): from 8 s to 60 s (both of those: 144 k-points, spin-polarised, light settings) on 16 vCPUs (AMD EPYC), summing to 3.8 min.", "r²SCAN relaxation (16 atoms, 144 k-points, spin-polarised, 4 steps): 35 s on 16 vCPUs (AMD EPYC).", "r²SCAN single point with band energies (16 atoms, 294 k-points, bands at 162 k-points, spin-polarised): 56 s on 16 vCPUs (AMD EPYC).", "r²SCAN single point with density of states (16 atoms, 64 k-points, 512-point k-mesh for the density of states, spin-polarised): 35 s on 16 vCPUs (AMD EPYC).", "r²SCAN+SOC single point with density of states (16 atoms, 64 k-points, 512-point k-mesh for the density of states): 2.2 min on 16 vCPUs (Intel Xeon).", "Together these used 2.2 vCPU-hours."]}}